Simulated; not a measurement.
{"material": "amorphous Zr₅₆Hf₃₇La₇ oxynitride with 35% N", "nominal_atomic_percent": {"Hf": 13.85, "La": 2.62, "N": 21.9, "O": 40.68, "Zr": 20.96}, "how_its_cells_were_made": "The learned potential PET-MAD-S 1.6 cooled 6 melts of about 98 atoms (starting temperature 4500 K) at 98 to 99 K/ps, with its pressure corrected to DFT's, to 45% of their starting temperature, and then to 300 K in a few ps. VASP, in r²SCAN+rVV10 without spin, then relaxed each glass's atoms and volume at 0 K. Springs kept the hot anions from pairing. So fast a quench leaves more disorder than a real glass has, and the composition may really crystallise or unmix.", "cell": "Number 5 of 6. One cell's values scatter about the glass's.", "atoms_in_the_cell": {"Hf": 14, "La": 3, "N": 21, "O": 41, "Zr": 20}, "structure": {"method": "A learned potential's quench, last relaxed in r²SCAN+rVV10 by our DFT code.", "cubic_cell_side_angstrom": 11.045, "positions_angstrom": {"Hf": [[4.62, 3.42, 1.35], [10.98, 9.47, 5.33], [3.53, 6.19, 2.98], [2.74, 8.5, 0.05], [3.57, 5.13, 8.74], [7.83, 8.76, 0.25], [5.37, 4.81, 5.88], [7.26, 5.42, 2.66], [8.97, 5.68, 10.88], [10.65, 10.73, 0.89], [4.96, 9.1, 2.58], [8.43, 9.89, 3.44], [8.06, 2.35, 1.97], [6.19, 3.41, 9.76]], "La": [[0.29, 3.98, 7.51], [0.29, 4.3, 2.23], [10.99, 7.51, 8.75]], "N": [[4.5, 4.42, 10.56], [1.5, 1.75, 3.29], [10.24, 10.87, 3.83], [7.32, 9.19, 5.11], [6.43, 2.45, 0.62], [3.56, 5.3, 4.82], [7.61, 7.45, 7.42], [4.69, 6.16, 7.24], [6.46, 1.04, 6.12], [7.05, 5.31, 9.85], [9.75, 10.38, 10.19], [8.6, 0.29, 8.05], [6.88, 5.81, 4.69], [9.83, 5.32, 9.03], [4.22, 2.06, 2.9], [5.83, 9.71, 7.59], [5.32, 5.29, 2.03], [4.26, 8.03, 4.2], [4.56, 2.84, 5.48], [9.79, 8.19, 4.12], [3.89, 9.57, 9.72]], "O": [[6.27, 8.02, 10.26], [3.69, 0.08, 6.3], [9.42, 5.54, 6.26], [9.97, 9.15, 7.02], [0.8, 3.47, 0.23], [1.42, 7.34, 10.38], [2.24, 3.63, 8.74], [1.86, 6.02, 7.56], [3.41, 0.98, 8.83], [8.13, 2.74, 9.13], [8.55, 4.25, 1.35], [0.43, 0.26, 6.27], [9.4, 9.21, 1.65], [6.88, 9.08, 2.15], [9.21, 5.54, 3.62], [5.99, 1.37, 9.01], [9.56, 2.57, 6.13], [0.27, 1.75, 8.81], [7.07, 3.34, 3.59], [10.42, 6.24, 1.2], [7.27, 4.0, 6.65], [4.04, 7.59, 1.36], [9.3, 1.27, 0.85], [3.98, 6.88, 9.79], [1.52, 6.62, 2.89], [1.46, 8.29, 5.56], [7.5, 6.76, 1.14], [3.55, 1.82, 0.29], [9.1, 7.62, 10.27], [7.5, 0.73, 3.13], [1.13, 9.71, 8.67], [9.72, 2.85, 3.49], [5.01, 10.68, 3.84], [3.69, 8.54, 7.03], [3.89, 10.26, 1.25], [1.15, 3.37, 5.38], [4.96, 3.64, 8.03], [6.8, 10.56, 10.79], [1.32, 0.62, 0.43], [2.81, 4.3, 2.39], [1.09, 9.17, 1.39]], "Zr": [[8.69, 4.11, 4.92], [7.93, 1.98, 7.19], [7.75, 9.59, 7.09], [2.78, 0.86, 2.03], [4.78, 0.24, 10.38], [8.08, 5.53, 7.99], [5.37, 7.9, 8.4], [11.0, 1.57, 4.61], [2.92, 10.18, 8.01], [1.74, 2.25, 10.16], [4.73, 1.66, 7.19], [8.17, 0.82, 10.09], [5.83, 1.56, 4.16], [5.52, 6.23, 0.09], [2.9, 3.23, 4.27], [2.91, 6.92, 6.03], [10.97, 7.73, 2.36], [8.34, 7.16, 5.27], [10.63, 11.0, 8.24], [5.01, 9.6, 5.61]]}}, "density": {"method": "The volume that VASP's r²SCAN+rVV10 gave after the learned potential's quench.", "known_error": "It was 4% from the measured density (root mean square) in 45 oxide glasses and dense films.", "g_per_cm3": 7.01}, "thermal_conductivity": {"method": "Calculated by the harmonic theory of Allen and Feldman, in r²SCAN+rVV10 without spin, by our plane-wave PAW DFT code. That relaxed the cell's atoms again at its volume, to 0.003 eV/Å, and found its force constants by perturbation theory, at 500 eV and Γ. They were interpolated to 4×4×4 wavevectors, with the long-ranged forces of the Born charges. A mode's diffusivity sums its couplings to the others by the heat flux, and we gave that sum's delta function a Gaussian's standard deviation of 1.1 meV, which is four spacings of the lower half of the modes. The modes have Bose–Einstein statistics, and the structure is frozen at every temperature. Anharmonicity, the long free paths of sound waves, any electrons' heat and a film's interfaces are left out.", "known_error": "It usually reads low, and it failed its check on films. For about 55 bulk oxide glasses at room temperature, it gave a median 0.8 of the measured value, and 0.65 to 1.1 for eight in ten. About a quarter of those were measured as diffusivities, which we multiplied by our own heat capacities. For 19 oxide and nitride films the median was 0.8 too, but that range was 0.5 to 1.6, and it predicted the changes between one laboratory's films no better than assuming none. In–Zn and In–Ga–Zn oxides read 0.45 to 0.75, and no oxide of Hf or Zr could be checked. Other temperatures are nearly unchecked, and the cold values can be much lower still, as Si₃N₄'s was at 100 K.", "cautions": ["Some of these results are doubtful; see the notes after them."], "at_300_k_w_per_m_k": 0.85, "along_x_y_and_z_at_300_k_w_per_m_k": [0.77, 0.858, 0.923], "by_temperature_w_per_m_k": {"100 K": 0.426, "150 K": 0.584, "200 K": 0.703, "250 K": 0.789, "300 K": 0.85, "400 K": 0.928, "500 K": 0.971, "600 K": 0.996}, "notes_on_the_results": {"cautions": ["In this cell, some interpolated modes away from Γ are imaginary, and are left out.", "In this cell, halving or doubling the Gaussian changes the value at 100 K by 11%."]}}, "dielectric_response": {"method": "Perturbation theory in r²SCAN+rVV10 by our DFT code, on a shifted 2×2×2 mesh, with the ions' part from the harmonic modes at Γ. One soft mode can dominate that part in a cell.", "known_error": "These weren't themselves checked against measurements. In 356 oxide cells both constants were a median 2% above those of a method in VASP, whose static constant erred by about 25% against measured oxides. That one was 1.6 to 1.8 times too high for five of nine films with much La or Zr, and only 0.4 to 0.6 of the four highest measured constants, those of Nb₂O₅, SrTa₂O₆, LaLuO₃ and a bismuth borate.", "electronic_dielectric_constant": 5.44, "static_dielectric_constant": 22.4, "mean_born_charges_e": {"Hf": 4.87, "La": 4.48, "N": -3.26, "O": -2.7, "Zr": 4.87}}, "run_times": ["r²SCAN+rVV10 relaxation, perturbation theory with a field and Allen–Feldman sums in our DFT code (99 atoms): 800 s on 16 vCPUs (AMD EPYC)."]}